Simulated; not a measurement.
{"formula": "Tl2CdSiS4", "space_group": "I-42m", "property": "electric field gradients and quadrupole couplings", "method": {"name": "r²SCAN+rVV10", "program": "dft", "known_error": "In our tests on 74 crystals, 83 quadrupole couplings of various elements lay typically 10% from the measured ones, and within 25% four times in five, though small ones can be far off."}, "notes": ["The gradients are for atoms at rest. Vzz is the tensor's principal value of largest size. A coupling is the size of eQVzz/h, for the isotope's tabulated quadrupole moment Q (Stone, IAEA, INDC(NDS)-0833, 2021).", "Spin–orbit coupling is left out, which can move the gradients at and beside Tl. In our tests it moved some heavy elements' by next to nothing, and Bi's in Bi₂Se₃ by over half.", "We haven't compared a gradient at Tl with measurement, so the known error doesn't cover it.", "The remaining notes are on the crystal's structure and ground state.", "The gap in r²SCAN+rVV10 is typically 20 to 30% too narrow, by our tests.", "With spin–orbit coupling a gap in r²SCAN+rVV10 is usually too narrow, so it needn't be nearer the real one than the gap without."], "values": {"sites": {"Tl": {"Vzz_1e21_V_per_m2": -9.35, "asymmetry": 0.53}, "Cd": {"Vzz_1e21_V_per_m2": -9.02, "asymmetry": 0.0}, "Si": {"Vzz_1e21_V_per_m2": -0.39, "asymmetry": 0.0}, "S": {"Vzz_1e21_V_per_m2": 8.49, "asymmetry": 0.57, "Vzz_axis": "at 17° to its shortest bond (to Si)", "isotope": "33S", "quadrupole_coupling_size_MHz": 14.3, "highest_NQR_line_MHz": 7.5}}}, "structure": {"cell": {"a": 7.723, "c": 6.455}, "sites": [["Tl", "4c", 0, 0.5, 0], ["Cd", "2a", 0, 0, 0], ["Si", "2b", 0, 0, 0.5], ["S", "8i", 0.1563, 0.1563, 0.2975]], "relaxed_in": "r²SCAN+rVV10", "starting_structure": "a calculated one, made by putting other elements into a structure from the Materials Project or the Crystallography Open Database and relaxing it with the learned potential PET-OMat"}, "ground_state": {"method": "r²SCAN+rVV10", "program": "dft", "energy_above_hull_meV_per_atom": 14, "magnetic_order": "none"}, "notes_on_the_results": {"notes": ["By Löwdin's projections, S's p orbital along the axis of Vzz holds 1.39 electrons, and the two across it 1.67 each on average. These counts move charge from anions to cations, so they compare only between sites with like neighbours, and to about 0.03 electron. In our tests such counts followed large changes of a gradient, but not always those of about 10%."]}, "run_times": {"this_property": ["r²SCAN+rVV10 single point with electric field gradients (8 atoms, 192 k-points): 27 s on 4 vCPUs (Intel Xeon).", "r²SCAN+rVV10 single point (8 atoms, 192 k-points): 31 s on 4 vCPUs (Intel Xeon).", "Together these used 3.9 vCPU-minutes."]}}